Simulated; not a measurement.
{"formula": "MnPd5Al2", "space_group": "I4/mmm", "property": "magnetic ground state among collinear orders", "method": {"name": "r²SCAN", "program": "dft", "known_error": "On metals of V to Ni other than oxides and halides in our tests, it told rightly whether a magnet has a net moment or is an antiferromagnet in 82 of 96, made strong magnets' net moments 14% too large on average, and gave moments to 13 of 22 that have no magnetic order. Its competing phases and elements may have used any of our builds. Put on one zero, their energies agreed within 0.13 meV per atom in nine of ten, but about one magnetic run in fifty ended in another state."}, "notes": ["The moments are spins alone, and a site's is that within a sphere whose radius is about 0.4 of its atom's shortest bond.", "A label such as Pd1 counts that element's sites, in the structure's order.", "Plain r²SCAN's moments in the antiferromagnetic metals that we tested were about right where the measured ones are large, but 1 to 2 μB too high where those are about 2 μB or less. Plain r²SCAN also gives moments, small or large, to many metals that have no magnetic order."], "caution": "Some of these results are doubtful; see the notes after them.", "values": {"magnetic_order": "antiferromagnetic", "kind_of_order_is_decided_in_this_method": true, "net_moment_μB_per_formula_unit": 0.0, "site_moments_μB": {"Mn": [4.31, -4.31], "Pd1": [0.18, -0.18], "Pd2": [0.05, -0.05]}, "list_of_orders": [{"order": "the ground state's order (spins opposed in none of the Mn–Mn pairs at 4.06 Å and all at 7.61 Å)", "energy_meV_per_magnetic_atom": -8.0}, {"order": "parallel spins", "energy_meV_per_magnetic_atom": 0}, {"order": "spins opposed in half of the Mn–Mn pairs at 4.06 Å and half at 7.61 Å", "energy_meV_per_magnetic_atom": 16.2}, {"order": "spins opposed in all of the Mn–Mn pairs at 4.06 Å and half at 7.61 Å", "energy_meV_per_magnetic_atom": 37}]}, "structure": {"cell": {"a": 4.076, "c": 13.996}, "sites": [["Mn", "2a", 0, 0, 0], ["Pd", "2b", 0, 0, 0.5], ["Pd", "8g", 0, 0.5, 0.138], ["Al", "4e", 0, 0, 0.2517]], "relaxed_in": "r²SCAN", "starting_structure": "a calculated one from the Open Quantum Materials Database"}, "ground_state": {"method": "r²SCAN", "program": "dft", "energy_above_hull_meV_per_atom": 37}, "notes_on_the_results": {"notes": ["By their coarse meshes of k-points, the list's energies can be several meV off.", "Spins are parallel out to 5.76 Å, and opposed in all of the Mn–Mn pairs at 7.57 Å and in none at 8.15 Å. The spins form alternating (001) layers, 7.0 Å apart.", "This is the lowest state found from four collinear starts. The list's distances and energies, per Mn, are from rougher runs with fewer k-points, on the structure relaxed from parallel spins. With the two compared states relaxed and with the full k-points, this state lies 9.1 meV per Mn below parallel spins."]}}